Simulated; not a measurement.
{"material": "amorphous Si oxynitride with 78% N", "nominal_atomic_percent": {"N": 46.02, "O": 12.98, "Si": 41.0}, "how_its_cells_were_made": "The learned potential PET-MAD-S 1.6 cooled 6 melts of about 100 atoms (starting temperature 3500 to 4300 K) at 78 to 95 K/ps, with its pressure corrected to DFT's, to 45% of their starting temperature, and then to 300 K in a few ps. VASP, in r²SCAN+rVV10 without spin, then relaxed each glass's atoms and volume at 0 K. Springs kept the hot anions from pairing. So fast a quench leaves more disorder than a real glass has, and the composition may really crystallise or unmix.", "cells": 6, "density": {"method": "The volume that VASP's r²SCAN+rVV10 gave after the learned potential's quench.", "known_error": "It was 4% from the measured density (root mean square) in 45 oxide glasses and dense films.", "g_per_cm3": 2.9}, "thermal_conductivity": {"method": "Calculated by the harmonic theory of Allen and Feldman, in r²SCAN+rVV10 without spin, by our plane-wave PAW DFT code. That relaxed each cell's atoms again at its volume, to 0.003 eV/Å, and found its force constants by perturbation theory, at 500 eV and Γ. They were interpolated to 4×4×4 wavevectors, with the long-ranged forces of the Born charges. A mode's diffusivity sums its couplings to the others by the heat flux, and we gave that sum's delta function a Gaussian's standard deviation of 1.8 meV, which is four spacings of the lower half of the modes. The modes have Bose–Einstein statistics, and the structure is frozen at every temperature. Anharmonicity, the long free paths of sound waves, any electrons' heat and a film's interfaces are left out.", "known_error": "It usually reads low, and it failed its check on films. For about 55 bulk oxide glasses at room temperature, it gave a median 0.8 of the measured value, and 0.65 to 1.1 for eight in ten. About a quarter of those were measured as diffusivities, which we multiplied by our own heat capacities. For 19 oxide and nitride films the median was 0.8 too, but that range was 0.5 to 1.6, and it predicted the changes between one laboratory's films no better than assuming none. In–Zn and In–Ga–Zn oxides read 0.45 to 0.75, and no oxide of Hf or Zr could be checked. Other temperatures are nearly unchecked, and the cold values can be much lower still, as Si₃N₄'s was at 100 K.", "numerical_tests": "In tests on three to fourteen oxide cells each, other k-points, a higher cutoff or HSE06 moved the value at 300 K by under 2%. Twice the atoms moved Al₂O₃'s by 2%, and SiO₂'s by −1 ± 8%. VASP's force constants, with our own sum, agreed within 3% in two cells.", "cautions": ["Some of these results are doubtful; see the notes after them."], "at_300_k_w_per_m_k": 1.33, "its_standard_error_over_the_cells": 0.02, "by_cell_at_300_k_w_per_m_k": {"1": 1.34, "2": 1.31, "3": 1.36, "4": 1.24, "5": 1.4, "6": 1.35}, "thermal_diffusivity_at_300_k_mm2_per_s": 0.666, "by_temperature_w_per_m_k": {"100 K": 0.48, "150 K": 0.782, "200 K": 1.02, "250 K": 1.2, "300 K": 1.33, "400 K": 1.52, "500 K": 1.63, "600 K": 1.71}, "notes_on_the_results": {"cautions": ["In every cell, halving or doubling the Gaussian changes the value at 100 K by 13 to 16%."]}}, "minimum_thermal_conductivity": {"method": "Cahill and Pohl's formula, for comparison, with the speeds of sound from Voigt's averages of VASP's r²SCAN+rVV10 elastic constants. For those a learned potential proposed how the ions follow a strain.", "known_error": "For about 75 oxides and nitrides, the value at 300 K was a median 1.0 times the measured one, and 0.7 to 1.6 for eight in ten. Such cells' Young's moduli average about a fifth under the measured ones, so the speeds are probably a tenth low.", "longitudinal_and_transverse_speeds_km_per_s": [9.28, 5.38], "at_300_k_w_per_m_k": 1.5, "at_high_temperature_w_per_m_k": 2.2}, "thermodynamics": {"method": "Our harmonic sums over the same r²SCAN+rVV10 modes of our DFT code, at constant volume.", "known_error": "They weren't checked against measurements. They leave out anharmonicity, expansion, the glass transition and the configurational entropy.", "heat_capacity_j_per_g_k": {"100 K": 0.169, "150 K": 0.32, "200 K": 0.46, "250 K": 0.585, "300 K": 0.69, "400 K": 0.85, "500 K": 0.957, "600 K": 1.03}, "vibrational_entropy_at_300_k_j_per_k_and_mole_of_atoms": 10.4, "zero_point_energy_mev_per_atom": 111.0}, "vibrations": {"method": "Our sums over the same harmonic r²SCAN+rVV10 modes and Allen–Feldman diffusivities of our DFT code, with the cells pooled. A participation ratio is 1 where all atoms share a mode's energy equally.", "known_error": "They weren't checked against measurements. In four cells of various glasses, VASP's wavenumbers agreed within about 5 cm⁻¹ (root mean square). So small a cell describes the lowest band poorly, and overstates a localised mode's participation ratio.", "columns": ["per cent of the modes", "their mean diffusivity in mm²/s", "per cent of the conductivity at 300 K", "their mean participation ratio at Γ", "per cent of the infrared intensity at Γ, by the Born charges of every cell"], "by_wavenumber_per_cm": {"0 to 100": [1.0, 2.609, 7.3, 0.28, 0.0], "100 to 200": [7.5, 0.985, 19.1, 0.45, 0.4], "200 to 300": [11.4, 0.808, 22.1, 0.49, 1.1], "300 to 400": [13.3, 0.732, 21.0, 0.5, 2.6], "400 to 500": [12.4, 0.566, 13.2, 0.48, 6.4], "500 to 600": [7.8, 0.521, 6.4, 0.45, 5.8], "600 to 700": [8.6, 0.421, 4.6, 0.39, 6.1], "700 to 800": [9.3, 0.257, 2.4, 0.32, 16.3], "800 to 900": [8.3, 0.231, 1.5, 0.25, 20.8], "900 to 1000": [7.9, 0.234, 1.1, 0.22, 21.7], "1000 to 1100": [6.7, 0.262, 0.8, 0.2, 11.5], "1100 to 1200": [4.4, 0.237, 0.4, 0.12, 5.3], "1200 to 1300": [1.1, 0.107, 0.0, 0.04, 1.4], "1300 to 1400": [0.3, 0.026, 0.0, 0.02, 0.6]}}, "dielectric_response": {"method": "Perturbation theory in r²SCAN+rVV10 by our DFT code, on a shifted 2×2×2 mesh, with the ions' part from the harmonic modes at Γ. One soft mode can dominate that part in a cell, so these are medians over every cell.", "known_error": "These weren't themselves checked against measurements. In 356 oxide cells both constants were a median 2% above those of a method in VASP, whose static constant erred by about 25% against measured oxides. That one was 1.6 to 1.8 times too high for five of nine films with much La or Zr, and only 0.4 to 0.6 of the four highest measured constants, those of Nb₂O₅, SrTa₂O₆, LaLuO₃ and a bismuth borate.", "electronic_dielectric_constant": 3.7, "static_dielectric_constant": 7.63, "mean_born_charges_e": {"N": -2.36, "O": -2.01, "Si": 3.28}}, "run_times": ["r²SCAN+rVV10 relaxation, perturbation theory with a field and Allen–Feldman sums in our DFT code, 6 runs (100 atoms): 271 to 384 s each on 16 vCPUs (AMD EPYC)."]}